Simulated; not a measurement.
{"material": "amorphous SiO₂/largely crystalline HfO₂ with an oxide layer of 75% La and 25% Ac", "family": "dipole layers between amorphous silica and largely crystalline hafnia", "design": {"dopant": "Ac", "codopant": "La", "share": 75}, "added_cations_1e14_per_cm2": {"Ac": 1.81, "La": 5.44}, "method": "Learned potentials made this structure. NEP89 quenched the two films, and PET-MAD relaxed them, and then, with every mass set to 25 u, melted the middle of the stack at 5000 K, held it at 3200 K for 4.5 ps, cooled it to 1400 K in 9 ps and then to 100 K, and relaxed it. r²SCAN at 500 eV (PAW, Γ point, dipole correction) then relaxed it for up to 12 steps, towards 0.12 eV/Å. Atoms tagged 0 stayed where the potentials put them, and those tagged 2 moved as one body. The undoped stacks' and crystalline oxides' values were calculated beforehand in the DFT code, with the same PAW files. A threshold shift is the vacuum step of a blank, which is the same stack with a layer of HfO₂, less this stack's.", "check_against_measurements": "This method missed its check: for six elements, differences between mean shifts were 0.32 V off, where 0.25 was allowed and predicting no change gives 0.44. That supports a large change's direction, and not its size. The other quantities are unchecked. No measured shift was compared for Ac.", "limits": "There is no silicon channel, gate metal or fixed charge, and the layer was put at the interface by hand. The potentials have no explicit long-range electrostatics. PET-MAD's energies favour large dipoles more than r²SCAN's do, so it probably exaggerates differences between layers. The slab's free faces can set its gap. The melt's height is fixed by an assumed volume for each oxide, which the added thickness mostly repeats.", "note": "This is one small glass. Its step scatters from glass to glass by 0.6 to 1.2 V, depending on the layer, so only the mean of many is a prediction. A state's shares are as the DFT code divides it among the atoms, and another division would give other shares.", "zero_of_the_shifts": "The blank only adds HfO₂ to HfO₂, which should shift nothing, yet its vacuum step lies 0.26 ± 0.05 V from that of the stack with no layer, for an unknown cause. So the zero of these shifts is unsure by about that much, and those from the blank were mostly more negative than the measured ones.", "threshold_shift_of_all_cells_V": {"mean": -0.598, "standard_error": 0.068, "cells": 128, "mean_from_the_stack_with_no_layer": -0.333}, "r2SCAN": {"vacuum_step_hafnia_less_silica_eV": -1.798, "slab_gap_eV": 3.349, "highest_filled_state_shares": {"O": 0.95, "Si": 0.03, "Hf": 0.0, "La": 0.01, "Ac": 0.01}, "lowest_empty_state_shares": {"O": 0.46, "Si": 0.0, "Hf": 0.53, "La": 0.01, "Ac": 0.0}, "threshold_shift_V": 0.41, "largest_force_left_eV_per_angstrom": 0.089, "dopants": {"Ac": {"effective_coordination_number": 6.16, "oxygen_bond_angstrom": 2.625, "share_of_its_oxygens_on_Si": 0.29, "share_of_its_oxygens_on_Hf": 0.71}, "La": {"effective_coordination_number": 5.08, "oxygen_bond_angstrom": 2.436, "share_of_its_oxygens_on_Si": 0.48, "share_of_its_oxygens_on_Hf": 0.63}}, "Si_O_Si_bridges": 41, "oxygens_on_one_Si": 14, "O_O_bonds": 0}, "structure_from_the_learned_potentials": {"cell_angstrom": [10.5, 10.5, 30.0], "elements": "O O O Si O O Si Si O O O O O O Si O O Si Si O O O Si O O Si Si Si Si O O O Si Si O O O O O O O O O Si O Si O O O O O O Si Si Si O Si O Si O Si O O Si O Si Si O O O O O O O Hf O O O Hf O O O Hf O O O O Hf Hf Hf O Hf Hf Hf O Hf Hf O Hf O Hf Hf O O O Hf Hf O O O O O Hf O O O Hf O O O Hf Hf O Hf O Hf Hf O O O O O O O O O Hf O O O O O O O O La La O Ac O La O La Ac O O O O La La O O O O", "tags": "00101011101100111000011000001111010101111000110011001100011111110000110021212221121112122211212111211121221221111212221222212111111222112222121211111111111111111111", "positions_angstrom": [[1.993, 1.491, 9.057], [4.124, 2.274, 7.66], [2.768, 7.908, 12.239], [9.264, 4.665, 6.135], [8.438, 8.946, 10.253], [5.684, 2.677, 5.628], [4.655, 9.957, 9.699], [4.011, 3.89, 11.365], [8.308, 1.034, 10.445], [8.797, 4.752, 7.69], [7.093, 8.153, 12.476], [0.671, 5.651, 9.644], [2.145, 7.383, 8.12], [10.11, 0.345, 8.812], [6.453, 5.325, 10.999], [1.285, 10.085, 12.155], [3.356, 3.454, 9.992], [0.971, 0.713, 8.049], [4.201, 2.12, 6.054], [4.209, 0.537, 5.692], [8.827, 8.846, 6.145], [6.727, 0.73, 12.45], [8.681, 10.333, 9.41], [0.707, 1.694, 6.766], [6.186, 9.282, 6.124], [2.077, 8.446, 6.887], [9.853, 7.606, 6.455], [4.667, 9.713, 6.513], [5.28, 1.153, 11.866], [1.539, 1.888, 19.139], [6.863, 5.126, 12.568], [6.702, 4.297, 9.704], [0.854, 7.152, 9.084], [10.132, 4.77, 10.581], [7.365, 2.613, 7.759], [4.804, 5.264, 11.154], [4.688, 10.034, 8.101], [5.742, 8.955, 10.332], [9.335, 5.788, 11.527], [0.942, 8.233, 10.294], [3.171, 9.577, 10.221], [10.065, 7.369, 8.081], [2.804, 2.816, 5.481], [7.881, 3.848, 8.677], [5.06, 0.921, 10.275], [8.286, 1.027, 12.071], [1.689, 9.894, 7.492], [1.978, 3.761, 7.758], [0.646, 3.921, 11.562], [6.942, 6.709, 10.318], [3.549, 8.567, 6.212], [7.71, 10.076, 8.148], [5.901, 1.536, 15.9], [1.366, 4.187, 12.978], [2.926, 2.761, 8.627], [8.186, 3.61, 5.462], [1.425, 3.113, 6.373], [1.039, 2.934, 13.951], [0.017, 9.734, 13.199], [0.071, 8.165, 13.524], [7.096, 8.22, 10.852], [9.123, 10.221, 12.575], [7.202, 2.494, 16.239], [2.082, 8.937, 11.215], [9.304, 6.249, 5.719], [7.235, 2.443, 6.137], [7.643, 9.903, 6.538], [7.726, 0.898, 5.846], [9.16, 3.707, 9.793], [7.121, 7.697, 15.314], [0.268, 4.088, 5.802], [0.856, 7.983, 5.904], [8.31, 4.833, 24.485], [9.021, 6.027, 18.156], [1.766, 3.08, 24.109], [6.397, 10.493, 15.667], [8.308, 1.333, 24.481], [0.295, 10.081, 22.724], [9.681, 8.33, 23.01], [3.938, 0.356, 19.95], [5.203, 8.468, 20.897], [0.293, 3.082, 22.722], [2.105, 7.403, 14.07], [3.15, 3.949, 15.968], [9.533, 4.597, 20.807], [3.018, 10.088, 22.526], [7.145, 5.071, 20.061], [1.767, 10.081, 24.111], [1.767, 6.579, 24.105], [7.018, 6.58, 24.113], [4.282, 5.072, 20.924], [7.122, 9.24, 20.786], [4.433, 8.333, 23.008], [2.697, 6.288, 20.508], [3.061, 8.333, 24.477], [7.984, 3.024, 20.432], [8.633, 6.428, 20.06], [4.81, 1.629, 17.195], [7.014, 3.08, 24.11], [8.904, 3.201, 18.588], [2.674, 2.547, 17.377], [3.974, 8.86, 19.259], [0.618, 1.332, 24.537], [4.986, 2.127, 14.708], [3.061, 4.83, 24.476], [9.681, 1.331, 23.01], [5.453, 1.045, 19.018], [5.87, 8.334, 24.538], [5.543, 3.08, 22.72], [8.768, 4.618, 15.424], [1.315, 5.262, 19.589], [3.651, 3.82, 18.586], [1.289, 9.549, 16.369], [3.02, 6.582, 22.522], [1.233, 7.512, 16.006], [5.545, 6.582, 22.723], [4.428, 1.33, 23.01], [0.62, 4.834, 24.535], [3.888, 6.675, 18.844], [8.269, 10.081, 22.526], [7.016, 10.081, 24.11], [9.679, 4.831, 23.01], [8.311, 8.331, 24.483], [0.336, 3.445, 19.388], [0.62, 8.328, 24.536], [8.033, 4.518, 17.218], [5.233, 4.815, 19.152], [8.775, 2.28, 12.927], [10.098, 9.716, 17.525], [3.868, 6.649, 14.701], [7.402, 7.905, 19.328], [8.268, 6.581, 22.527], [0.295, 6.58, 22.716], [5.869, 4.831, 24.534], [9.675, 1.764, 20.705], [0.9, 3.711, 17.44], [4.432, 4.831, 23.006], [5.867, 1.33, 24.536], [3.014, 3.076, 22.523], [3.06, 1.332, 24.486], [6.12, 5.036, 17.256], [8.265, 3.084, 22.526], [9.292, 8.352, 20.884], [5.547, 10.082, 22.717], [1.104, 5.592, 13.726], [8.713, 6.444, 13.526], [2.136, 5.718, 17.117], [1.974, 1.037, 16.275], [0.687, 10.181, 19.803], [2.436, 9.37, 17.994], [9.531, 2.347, 14.984], [2.711, 9.317, 14.747], [7.702, 8.843, 17.094], [5.112, 4.593, 14.644], [5.653, 9.615, 18.319], [0.237, 0.09, 14.578], [2.299, 8.231, 20.385], [7.172, 0.575, 20.09], [5.485, 8.822, 14.038], [2.664, 1.13, 14.017], [5.001, 2.757, 12.008], [3.006, 4.079, 12.656], [4.315, 0.177, 12.71], [6.091, 2.905, 19.596]]}, "structure_after_r2SCAN": {"cell_angstrom": [10.5, 10.5, 30.0], "elements": "O O O Si O O Si Si O O O O O O Si O O Si Si O O O Si O O Si Si Si Si O O O Si Si O O O O O O O O O Si O Si O O O O O O Si Si Si O Si O Si O Si O O Si O Si Si O O O O O O O Hf O O O Hf O O O Hf O O O O Hf Hf Hf O Hf Hf Hf O Hf Hf O Hf O Hf Hf O O O Hf Hf O O O O O Hf O O O Hf O O O Hf Hf O Hf O Hf Hf O O O O O O O O O Hf O O O O O O O O La La O Ac O La O La Ac O O O O La La O O O O", "tags": "00101011101100111000011000001111010101111000110011001100011111110000110021212221121112122211212111211121221221111212221222212111111222112222121211111111111111111111", "positions_angstrom": [[1.993, 1.491, 9.057], [4.124, 2.274, 7.66], [2.819, 7.903, 12.143], [9.264, 4.665, 6.135], [8.458, 8.966, 10.243], [5.684, 2.677, 5.628], [4.675, 9.985, 9.689], [4.039, 3.914, 11.33], [8.293, 1.075, 10.393], [8.797, 4.752, 7.69], [7.117, 8.159, 12.433], [0.695, 5.639, 9.609], [2.145, 7.383, 8.12], [10.11, 0.345, 8.812], [6.464, 5.359, 10.959], [1.332, 10.118, 12.083], [3.378, 3.467, 9.972], [0.971, 0.713, 8.049], [4.201, 2.12, 6.054], [4.209, 0.537, 5.692], [8.827, 8.846, 6.145], [6.766, 0.766, 12.413], [8.681, 10.35, 9.397], [0.707, 1.694, 6.766], [6.186, 9.282, 6.124], [2.077, 8.446, 6.887], [9.853, 7.606, 6.455], [4.667, 9.713, 6.513], [5.323, 1.178, 11.826], [1.609, 1.908, 18.988], [6.893, 5.152, 12.515], [6.705, 4.313, 9.69], [0.854, 7.152, 9.084], [10.137, 4.763, 10.526], [7.365, 2.613, 7.759], [4.814, 5.3, 11.138], [4.688, 10.034, 8.101], [5.756, 8.984, 10.328], [9.333, 5.804, 11.429], [0.94, 8.243, 10.279], [3.182, 9.616, 10.171], [10.065, 7.369, 8.081], [2.804, 2.816, 5.481], [7.881, 3.848, 8.677], [5.094, 0.955, 10.237], [8.311, 1.087, 12.014], [1.689, 9.894, 7.492], [1.978, 3.761, 7.758], [0.646, 3.907, 11.495], [6.936, 6.736, 10.262], [3.549, 8.567, 6.212], [7.71, 10.076, 8.148], [5.966, 1.51, 15.777], [1.374, 4.182, 12.901], [2.926, 2.761, 8.627], [8.186, 3.61, 5.462], [1.425, 3.113, 6.373], [1.038, 2.935, 13.874], [0.061, 9.769, 13.111], [0.104, 8.197, 13.416], [7.111, 8.239, 10.817], [9.172, 10.298, 12.516], [7.232, 2.51, 16.122], [2.11, 8.953, 11.156], [9.304, 6.249, 5.719], [7.235, 2.443, 6.137], [7.643, 9.903, 6.538], [7.726, 0.898, 5.846], [9.163, 3.684, 9.767], [7.181, 7.647, 15.204], [0.268, 4.088, 5.802], [0.856, 7.983, 5.904], [8.329, 4.782, 24.293], [9.08, 6.023, 17.987], [1.784, 3.029, 23.917], [6.505, 10.481, 15.57], [8.326, 1.283, 24.288], [0.313, 10.031, 22.532], [9.699, 8.28, 22.818], [3.995, 0.316, 19.798], [5.251, 8.406, 20.729], [0.311, 3.032, 22.53], [2.151, 7.387, 13.956], [3.189, 3.845, 15.768], [9.589, 4.553, 20.635], [3.036, 10.037, 22.334], [7.223, 5.019, 19.867], [1.785, 10.03, 23.919], [1.785, 6.529, 23.913], [7.036, 6.53, 23.921], [4.329, 5.028, 20.746], [7.158, 9.194, 20.607], [4.451, 8.282, 22.815], [2.764, 6.255, 20.302], [3.079, 8.282, 24.285], [8.047, 2.962, 20.234], [8.706, 6.395, 19.886], [4.861, 1.583, 17.053], [7.032, 3.03, 23.918], [8.962, 3.174, 18.403], [2.724, 2.52, 17.227], [4.048, 8.803, 19.065], [0.636, 1.281, 24.345], [5.062, 2.074, 14.572], [3.08, 4.78, 24.283], [9.699, 1.28, 22.818], [5.503, 0.998, 18.861], [5.888, 8.284, 24.345], [5.561, 3.029, 22.527], [8.772, 4.631, 15.281], [1.362, 5.257, 19.404], [3.722, 3.828, 18.388], [1.35, 9.517, 16.238], [3.038, 6.532, 22.329], [1.266, 7.485, 15.872], [5.564, 6.532, 22.531], [4.446, 1.28, 22.818], [0.638, 4.783, 24.343], [3.979, 6.651, 18.664], [8.287, 10.031, 22.334], [7.034, 10.03, 23.917], [9.697, 4.781, 22.818], [8.33, 8.28, 24.291], [0.395, 3.449, 19.184], [0.638, 8.278, 24.344], [8.063, 4.517, 17.072], [5.308, 4.78, 18.987], [8.778, 2.354, 12.855], [10.165, 9.689, 17.398], [3.851, 6.596, 14.666], [7.433, 7.838, 19.181], [8.286, 6.53, 22.335], [0.314, 6.53, 22.523], [5.887, 4.78, 24.342], [9.704, 1.691, 20.56], [0.949, 3.692, 17.255], [4.45, 4.78, 22.813], [5.885, 1.28, 24.344], [3.032, 3.026, 22.33], [3.078, 1.282, 24.293], [6.16, 5.042, 17.093], [8.283, 3.034, 22.333], [9.35, 8.31, 20.705], [5.566, 10.032, 22.525], [1.094, 5.596, 13.624], [8.787, 6.455, 13.461], [2.277, 5.675, 16.882], [2.092, 0.98, 16.154], [0.794, 10.158, 19.688], [2.503, 9.326, 17.85], [9.563, 2.316, 14.905], [2.764, 9.288, 14.625], [7.822, 8.796, 16.957], [5.256, 4.558, 14.524], [5.719, 9.574, 18.169], [0.295, 0.097, 14.504], [2.395, 8.196, 20.232], [7.227, 0.524, 19.913], [5.507, 8.818, 13.976], [2.717, 1.164, 13.92], [5.035, 2.786, 11.974], [3.008, 4.063, 12.594], [4.361, 0.169, 12.635], [6.147, 2.863, 19.417]]}, "run_times": ["melt and quench of 2 cells with the learned potential PET-MAD, 64 runs (164 atoms): 1,995 to 6,386 s each on 4 vCPUs (AMD EPYC, Intel Xeon).", "r²SCAN relaxation, 128 runs (164 atoms): 280 to 3,078 s each on 16 vCPUs (AMD EPYC, Intel Xeon).", "HSE06 single point, 4 runs (164 atoms): 790 to 1,304 s each on 16 vCPUs (AMD EPYC, Intel Xeon)."]}